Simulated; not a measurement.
{"formula": "PdS", "space_group": "P4_2/m", "property": "point defect", "of": {"defect": "interstitial Li"}, "method": {"name": "DD-RSH-CAM supercell at one k-point, with the atoms held where r²SCAN left them after a search in PBEsol, and corrected for its size", "program": "VASP 6.6.1, with our DFT code for the band gap and the permittivities, and pydefect 0.10.1 for the correction", "known_error": "This sort of defect wasn't checked systematically, but donors' levels deeper than 0.1 eV were 0.4 eV from measured ones on average, and anion vacancies' 0.2 eV."}, "notes": ["Those differ slightly, which adds to the error of any difference between the runs, and can by itself fail a check.", "This method can miss carriers that trap themselves on low-spin Co in its oxides, so it may miss one on Pd here, and a shallow level may in truth be deep.", "Only its likeliest places were calculated, so a lower one may have been missed. Only the nearest neighbours are listed, so longer bonds may be left out.", "A shallow level's depth isn't the hybrid's own, since the model takes its mass and permittivity from the study in r²SCAN."], "caution": "Some of these results are doubtful; see the notes after them.", "structure": {"cell": {"a": 6.474, "c": 6.636}, "sites": [["Pd", "2c", 0, 0.5, 0], ["Pd", "2e", 0, 0, 0.25], ["Pd", "4j", 0.4681, 0.2573, 0], ["S", "8k", 0.193, 0.3079, 0.2287]], "relaxed_in": "r²SCAN", "starting_structure": "a measured one from the Crystallography Open Database"}, "values": {"host_band_gap_eV": 0.77, "stable_charges": [1, 0], "transition_levels": [{"charges": "+1/0", "above_valence_band_eV": 0.75, "below_conduction_band_eV": 0.02, "kind": "shallow donor"}]}, "ground_state": {"method": "r²SCAN", "program": "our DFT code", "energy_above_hull_meV_per_atom": 0, "magnetic_order": "none"}, "notes_on_the_results": {"notes": ["Charges from +1 to −1 were calculated, in a supercell of 64 atoms whose images lie 11.3 Å apart. There, at one mean-value k-point, away from Γ, VASP relaxed seven defect structures with PBEsol, and then, with r²SCAN, the best at each charge that the defect held. A relaxation stops, often at its first step in the second functional, once it is predicted to gain under 4 meV more in the first or 8 meV in the second, and that gain is counted. One that runs out of steps may have up to 50 meV left. The size correction (after Kumagai and Oba) uses a static permittivity of 18 to 20 by axis, from our DFT code's perturbation theory with r²SCAN. That functional gives this crystal a direct gap of only 0.29 eV, so the permittivity is a rough one, from a coarse k-mesh that avoids the points of high symmetry.", "VASP then ran DD-RSH-CAM on two of the defect's structures and on the perfect cell, with the atoms held. Those are the states that were stable in r²SCAN or might become so, and the hybrid hasn't tested any other charge. The valence-band top is the perfect cell's highest level, moved by r²SCAN's step from its k-point to the true top, and the gap of 0.8 eV is DD-RSH-CAM's by our DFT code. DD-RSH-CAM's share of exact exchange falls from 100% at short range to 5% at long range, which is the inverse of the crystal's electronic permittivity, and is half way between at 0.3 Å. Where a band edge is made of d levels whose shell isn't full, DD-RSH-CAM's gap can be far too wide: by 1 to 3 eV in the monoxides from MnO to NiO (Liu et al., 2020, J. Phys.: Condens. Matter 32, 015502). In our tests it is 0.7 eV too wide in TiO₂, whose shell is empty, and in LiCoO₂, whose cobalt has no moment, it is 6.5 eV where HSE06 gives 4.2.", "As the Fermi level rises through the gap, the defect's charge goes from +1 to 0. (+1/0) is shallow: no deeper state of its electron was found, and a hydrogen-like model with a calculated band mass of 0.41 free-electron masses binds it by roughly 0.016 eV. No negative state was found to be stable in the gap.", "Counting from the valence-band top, the study from r²SCAN's energies, in HSE06's gap of 0.9 eV, has (+1/0) shallow, about 0.016 eV from the conduction-band bottom by a hydrogen-like model.", "At a charge of +1, it has 4 S at 2.32 to 2.60 Å and 4 Pd at 2.40 to 2.55 Å.", "In DD-RSH-CAM some of the charge is in a band at a charge of 0, so that state is left out.", "These further numbers aren't settled. A state at a charge of 0 isn't counted, since some of the charge is in a band. If it is counted, then by DD-RSH-CAM's own states, at +1 and 0, (+1/0) lies 0.17 eV inside the conduction band. The energy of so spread an electron depends on the cell. At its one k-point, the perfect crystal's lowest empty level lies 0.46 eV above the conduction-band bottom, and the electron gains up to 0.10 eV by exchange with itself.", "The remaining notes are on the crystal's structure and ground state.", "In r²SCAN, a gap as narrow as this crystal's is often half the real one, or less."]}, "run_times": {"this_property": ["Our DFT code, r²SCAN DFPT permittivity and Born charges with their ground state (16 atoms, 128 k-points, 128-point k-mesh for the density and further k-points of its own for the field's response): 5.8 min on 4 vCPUs (Intel Xeon Platinum 8488C).", "Our DFT code, RPA@r²SCAN dielectric matrix at one q-point with its ground state (16 atoms, 2 k-points, 1,160 empty bands, 150 eV screening cutoff): 18 s on 16 vCPUs (AMD EPYC).", "Our DFT code, DD-RSH-CAM single point, 2 runs (16 atoms, 54 k-points): 57 to 63 s each on 16 vCPUs (AMD EPYC).", "Our DFT code, DD-RSH-CAM's screened stand-in single point with band energies, 2 runs (16 atoms, 54 k-points): 69 s (bands at 4 k-points) and 85 s (bands at 3 k-points) on 16 vCPUs.", "Our DFT code, r²SCAN single point (16 atoms, 36 k-points): 7 s on 4 vCPUs (Intel Xeon 6975P-C).", "Our DFT code, HSE06 single point with band energies (16 atoms, 54 k-points, bands at 4 k-points): 82 s on 16 vCPUs (AMD EPYC).", "Our DFT code, HSE06 single point (16 atoms, 54 k-points): 77 s on 16 vCPUs (Intel Xeon).", "Our DFT code, r²SCAN single point with band energies (16 atoms, 5×5×5 k-mesh, bands at 4 k-points): 16 s on 4 vCPUs (Intel Xeon Platinum 8488C).", "Our DFT code, r²SCAN DFPT permittivity and Born charges with their ground state (16 atoms, 32 k-points): 11 min on 4 vCPUs (Intel Xeon Platinum 8488C).", "Our DFT code, r²SCAN DFPT Γ-point phonons with their ground state (16 atoms, 32 k-points): 68 min on 4 vCPUs (Intel Xeon Platinum 8259CL).", "pydefect, finite-size charge corrections, 8 runs: 2 to 3 s each on 4 vCPUs (AMD EPYC), summing to 17 s.", "Its runs, timed or not, include those on the perfect crystal, and the semilocal search for the defect's structures."]}}